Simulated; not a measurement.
{"formula": "PuNBr", "space_group": "P4/nmm", "property": "one free layer's structure and bands, and the energy to peel it off the crystal", "method": {"name": "r²SCAN+rVV10, with HSE06 for the gap that is marked so", "program": "dft", "known_error": "Layers with moments or a Hubbard U are all but untested against measurement, and in our tests of r²SCAN+rVV10 on others its exfoliation energies lay within the wide scatter of measurements for three crystals and 35% under the one measurement for a fourth, the gaps of 11 monolayers were on average a fifth narrower than tunnelling spectra give on a substrate (which itself narrows them), and the ionisation energies of three dichalcogenides were within 0.15 eV of the usual values on a substrate, so that with the narrow gaps their affinities came out 0.4 to 0.6 eV too large, while wide-gap BN's ionisation energy was 1.5 eV too small. Those tests were all without HSE06."}, "notes": ["The f electrons may fill other orbitals in each run in HSE06 or with spin–orbit coupling, which isn't checked, so those gaps are less sure.", "The layer's other figures leave out spin–orbit coupling.", "The free layer keeps the order of spins that it has within the crystal, and no other was tried.", "With f moments and little or no gap, the free layer can settle with other f orbitals filled than the crystal has, which isn't checked directly, and which probably made an exfoliation energy about 75% too large in one test.", "The crystal's spins or orbitals distort it. The bulk structure given here averages that out, but the layer keeps it, and its strain and contacts are counted from the distorted crystal.", "The shortest contact between the crystal's layers is Br–Br.", "The layer was relaxed with about 14 Å of vacuum between its images, keeping its symmetry, and wasn't tested for distortions or unstable vibrations. Its cell is converged to about 0.3% by its stress, with any steps made between relaxations in fixed cells.", "The space group and the ground state are the bulk crystal's, as are the sizes of the errors in the later notes, though their warnings about the method hold for the layer too.", "The remaining notes are on the crystal's structure and ground state.", "A partly filled 5f shell has several states in r²SCAN, and a calculation can end in one that is up to 0.1 eV per atom above the lowest, with another gap and another ranking of the magnetic orders.", "r²SCAN puts the filled 5f levels of plutonium too high and the empty ones too low, so the real gap may be much wider than r²SCAN's, as it was by 1.5 to 2 eV in our tests of three dioxides.", "The ground state's two gaps alone don't show whether spin–orbit coupling has inverted the bands.", "r²SCAN+rVV10 can choose the wrong magnetic order, or give one to a crystal that really has none."], "caution": "The crystal's structure or ground state is in some doubt; see the notes after the results.", "values": {"exfoliation_energy_meV_per_Å2": 21.4, "exfoliation_energy_meV_per_atom": 54, "layer_band_gap_eV": 0.17, "layer_band_gap_hse06_eV": 0.54, "layer_band_gap_with_spin_orbit_eV": 0.08, "layer_ionisation_energy_eV": 5.29, "layer_electron_affinity_eV": 5.12, "layer_magnetic_order": "ferromagnetic", "layer_net_moment_μB_per_formula_unit": 4.0, "layer_thickness_between_outermost_nuclei_Å": 5.64, "layer_strain_when_freed_percent": {"least": -0.7, "greatest": -0.6}, "layer_spacing_in_the_crystal_Å": 7.97, "shortest_contact_between_layers_Å": 3.67}, "structure": {"free_layer": {"layer_group_in_its_standard_setting": "pmaa", "cell": {"a": 5.429, "b": 5.488, "gamma": 90.0}, "columns": ["element", "x", "y", "height_Å", "moment_within_its_sphere_μB"], "atoms": [["Pu", 0.0, 0.2508, -1.144, 3.7], ["Pu", 0.5, 0.7492, -1.144, 3.7], ["Pu", 0.0, 0.7492, 1.144, 3.7], ["Pu", 0.5, 0.2508, 1.144, 3.7], ["N", 0.25, 0.0, 0.0, -0.22], ["N", 0.25, 0.5, 0.0, -0.28], ["N", 0.75, 0.0, 0.0, -0.22], ["N", 0.75, 0.5, 0.0, -0.28], ["Br", 0.0, 0.7545, -2.82, -0.03], ["Br", 0.5, 0.2455, -2.82, -0.03], ["Br", 0.0, 0.2455, 2.82, -0.03], ["Br", 0.5, 0.7545, 2.82, -0.03]], "relaxed_in": "r²SCAN+rVV10"}, "bulk_crystal": {"origin_choice": 2, "cell": {"a": 3.886, "c": 7.967}, "sites": [["Pu", "2c", 0.25, 0.25, 0.1424], ["N", "2a", 0.75, 0.25, 0], ["Br", "2c", 0.25, 0.25, 0.6537]], "relaxed_in": "r²SCAN+rVV10", "starting_structure": "a calculated one from the Alexandria database"}}, "ground_state": {"method": "r²SCAN+rVV10", "program": "dft", "energy_above_hull_meV_per_atom": 0, "magnetic_order": "ferromagnetic"}, "notes_on_the_results": {"notes": ["Whether the layer's gap is direct is left open, since its cell is nearly 2 copies of a smaller one.", "In HSE06, by the DFT code, at the same positions and without spin–orbit coupling, the layer's gap is 0.54 eV. The crystal's gap in HSE06 is 1.06 eV.", "In the DFT code's r²SCAN+rVV10, the layer's gap is 0.08 eV with spin–orbit coupling and 0.17 eV without. The gaps alone don't show whether it has inverted the bands. The run with the coupling was started with the spins along the layer's normal.", "The remaining notes are on the crystal's structure and ground state.", "The ground state's moments on plutonium are the spins alone, without the orbital moments that spin–orbit coupling brings. The real moments on plutonium, and their order, may be quite different, or they may vanish.", "A distortion to a lower symmetry strains the crystal by up to 0.5% and shifts atoms by up to 0.02 Å, which is averaged out in the structure that is given."]}, "run_times": {"this_property": ["r²SCAN+rVV10 single point, 4 runs (24 atoms, spin-polarised): from 5.9 min to 7.7 min (both of those: 90 k-points) on 16 vCPUs (AMD EPYC), summing to 27 min.", "r²SCAN+rVV10 single point (12 atoms, 36 k-points, spin-polarised, cell with vacuum): 20 min on 4 vCPUs (Intel Xeon).", "r²SCAN+rVV10 relaxation in a fixed cell, 4 runs (24 atoms, 18 k-points, spin-polarised, cell with vacuum): from 5.2 min to 14 min (both of those: 4 steps) on 16 vCPUs, summing to 38 min.", "r²SCAN+rVV10 single point with band energies, 7 runs (12 atoms, spin-polarised, cell with vacuum): from 2.4 min (24 k-points, bands at 17 k-points) to 6.2 min (36 k-points, bands at 7 k-points) on 16 vCPUs, summing to 27 min.", "HSE06 single point with band energies, 3 runs (12 atoms, 18 k-points, bands at 4 k-points, spin-polarised): 7.1 to 36 min each on 32 vCPUs, summing to 64 min.", "PBEsol+U single point, 5 runs (spin-polarised): from 22 s (12 atoms, 9 k-points, cell with vacuum) to 2.4 min (24 atoms, 8 k-points) on 4 vCPUs, summing to 5.8 min.", "PBEsol+U single point (24 atoms, 8 k-points, spin-polarised): 2.2 min on 16 vCPUs (AMD EPYC).", "PBEsol+U search for the lowest filling of the orbitals (12 atoms, 9 k-points, spin-polarised, cell with vacuum, light settings): 4.5 min on 4 vCPUs (AMD EPYC).", "PBEsol+U search for the lowest filling of the orbitals (24 atoms, 8 k-points, spin-polarised, light settings): 7.2 min on 16 vCPUs (AMD EPYC).", "HSE06 single point, 2 runs (24 atoms, 16 k-points, spin-polarised): 52 min to 2.2 h each on 16 vCPUs.", "r²SCAN+rVV10+SOC single point with band energies, 2 runs (12 atoms, 24 k-points, cell with vacuum): 3.4 min (bands at 17 k-points) and 12 min (with a search for the band edges over many further k-points) on 16 vCPUs.", "Together these used 116 vCPU-hours."]}}